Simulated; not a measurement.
{"formula": "La2FeCo3", "space_group": "Cm", "property": "orbital make-up of the electronic states", "method": {"name": "r²SCAN, with Löwdin's projections of the states", "program": "our DFT code", "known_error": "In our tests on 61 crystals, our DFT code and VASP agreed within 0.05 eV on a centre and 1 point on a share nine times in ten, but another choice of orbitals often changes a share by 10 to 60% of itself, and typically moves a centre by 0.1 eV, or by 0.3 for an early metal's d and 0.7 for a metal's p."}, "notes": ["Our DFT code projects the states on free atoms' orbitals, made orthogonal by Löwdin's method, and our own script averages over energy, so counts and shares are approximate.", "A shell's centre is the mean energy of the middle 80% of its filled states, over all its element's atoms, and its marks are the means around their 10% and 90% points. Its count includes its share of the bonds, so a formally empty shell has one too.", "Energies are from the Fermi level, and states are counted down to −12 eV, or −17 for La 5d. A shell may have gaps between its marks, so its centre is a mean and needn't be a level. Weight in a distant band can pull a mark far out, and the centre too.", "Densities of states are of both spins, and are converged to about 5%, except beside narrow peaks and in dips. Those at the Fermi level are averaged over about 0.1 eV, so beside a steep edge they take in its tail.", "The rest of the states lies in shells that aren't named, such as most elements' outer s, or in no orbital, as between the atoms. Most metals' empty p shells aren't projected on, so their neighbours' counts and shares take in part of that weight.", "The d shell of La is wide enough to take in part of the neighbours' states, so its weight in the filled states and at the Fermi level can be too high.", "The f shell of La is empty in the free atom, so its count is mixed in from other states, and its weight in the filled states and at the Fermi level depends much on the projection.", "The remaining notes are on the crystal's structure and ground state.", "r²SCAN puts the magnetic metals Cr, Fe and Co too low in energy beside many of their compounds, so one that has been made can seem unstable, most of all where that element is among its competing phases.", "r²SCAN can give a metal moments that are too large, or that the real one lacks, and can choose the wrong order."], "caution": "The crystal's structure or ground state is in some doubt; see the notes after the results.", "values": {"filled_shells": {"La 5d": {"electrons_per_atom": 2.7, "centre_eV": -2.41, "lower_mark_eV": -4.7, "upper_mark_eV": -0.6}, "La 4f": {"electrons_per_atom": 0.3, "centre_eV": -1.59, "lower_mark_eV": -3.4, "upper_mark_eV": -0.4}, "Fe 3d": {"electrons_per_atom": 6.6, "centre_eV": -2.81, "lower_mark_eV": -4.1, "upper_mark_eV": -1.0}, "Co 3d": {"electrons_per_atom": 7.8, "centre_eV": -2.02, "lower_mark_eV": -3.4, "upper_mark_eV": -0.8}}, "states_at_the_fermi_level_per_eV_per_atom": 0.61, "mean_states_per_eV_per_atom_in_ranges_from_the_fermi_level": {"−1.5 to 0 eV": 1.29, "−0.3 to 0 eV": 0.53, "0 to 0.3 eV": 0.77, "0 to 1.5 eV": 0.98}, "shares_at_the_fermi_level_percent": {"Co 3d": 44, "La 5d": 21, "Fe 3d": 14, "La 4f": 4, "the rest": 17}, "states_at_the_fermi_level_per_eV_per_atom_of_its_element": {"La 5d": 0.38, "La 4f": 0.066, "Fe 3d": 0.53, "Co 3d": 0.54}}, "structure": {"cell": {"a": 8.491, "b": 5.258, "c": 5.283, "beta": 119.35}, "sites": [["La", "2a", 0, 0, 0], ["La", "2a", 0.256, 0, 0.7303], ["Fe", "2a", 0.6186, 0, 0.3865], ["Co", "2a", 0.6305, 0, 0.8632], ["Co", "4b", 0.3694, 0.2589, 0.3624]], "relaxed_in": "r²SCAN", "starting_structure": "a guess, made by putting other elements into another crystal's structure, and relaxing or resizing it with learned potentials"}, "ground_state": {"method": "r²SCAN", "program": "our DFT code", "energy_above_hull_meV_per_atom": 210, "magnetic_order": "antiferromagnetic"}, "notes_on_the_results": {"notes": ["Within 1.5 eV of the Fermi level the density of states, per eV and atom and averaged over about 0.1 eV, is highest (1.95) at −1.20 eV. Within 1.5 eV of the Fermi level it is lowest (0.52) at −0.25 eV.", "The remaining notes are on the crystal's structure and ground state.", "The crystal's relaxation began in space group R-3m with 6 atoms in the primitive cell, and didn't keep that symmetry.", "Against the structure on which the magnetic orders were first compared, the lowest one's relaxation strains the crystal by up to 5.0% and shifts atoms by up to 0.13 Å."]}, "run_times": {"this_property": ["Our DFT code, r²SCAN single point with density of states (12 atoms, 8×8×8 k-mesh, 15×15×15 k-mesh for the density of states, spin-polarised): 8.9 min on 16 vCPUs (Intel Xeon)."]}}